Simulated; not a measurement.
{"series": "Dopants on 1.56% of the Si sites of SiGe (3.7×10²⁰ cm⁻³)", "what_changes": "the dopant", "about": "These values are gathered from the members' own records, and the series may have further members that aren't given here. A pair of members is compared in the methods that have both. The methods disagree on it if two put it in opposite orders, each by more than any stated margin, and it's otherwise too close to tell if one is within that margin. Signs are counted likewise. A percentage is null where the mean size is within the margin. Agreement between methods doesn't show that they're right.", "quantities": [{"quantity": "free electrons for each dopant, with holes negative", "methods_and_checks": ["Plane-wave PAW calculations in VASP 6.6.1 (our patched build) of ordered supercells with the undoped lattice, on r²SCAN's structures (with rVV10 in a layered host), with no spin–orbit coupling. Our own script unfolds their bands onto the host's."], "members": [{"member": "Be", "note": "In LAK it mixes so much with the band that its mass is rough.", "r²SCAN": -2.0, "TASK": -2.0, "LAK": -2.0}, {"member": "B", "r²SCAN": -1.0, "TASK": -1.0, "LAK": -1.0}, {"member": "C", "note": "In r²SCAN, TASK and LAK other states lie between the host's edges, so the cell's own gap is narrower.", "r²SCAN": 0.0, "TASK": 0.0, "LAK": 0.0}, {"member": "N", "r²SCAN": 0.0, "TASK": 0.0, "LAK": 0.0}, {"member": "O", "note": "It lowers its site's symmetry to the point group 3m. Another site or form lies close, and the other methods might prefer it. In r²SCAN, TASK and LAK other states lie between the host's edges, so the cell's own gap is narrower.", "r²SCAN": 0.0, "TASK": 0.0, "LAK": 0.0}, {"member": "Mg", "note": "In LAK it has a moment. In r²SCAN, TASK and LAK its carriers are neither clearly free nor clearly bound. In r²SCAN, TASK and LAK a band edge isn't well defined."}, {"member": "Al", "r²SCAN": -1.0, "TASK": -1.0, "LAK": -1.0}, {"member": "P", "HSE06": 1.0, "r²SCAN": 1.0, "TASK": 1.0, "LAK": 1.0}, {"member": "S", "note": "Another site or form lies close, and the other methods might prefer it. In HSE06, r²SCAN, TASK and LAK its carriers are neither clearly free nor clearly bound. In HSE06, r²SCAN, TASK and LAK a band edge isn't well defined."}, {"member": "V", "note": "In r²SCAN, TASK and LAK it has a moment.", "r²SCAN": -1.0, "TASK": -1.0, "LAK": -1.0}, {"member": "Mn", "note": "In r²SCAN, TASK and LAK it has a moment. In r²SCAN and TASK its carriers are neither clearly free nor clearly bound. In r²SCAN, TASK and LAK a band edge isn't well defined.", "LAK": 0.0}, {"member": "Zn", "r²SCAN": -2.0, "TASK": -2.0, "LAK": -2.0}, {"member": "Ga", "r²SCAN": -1.0, "TASK": -1.0, "LAK": -1.0}, {"member": "Se", "note": "In HSE06, r²SCAN, TASK and LAK its carriers are neither clearly free nor clearly bound. In HSE06, r²SCAN, TASK and LAK a band edge isn't well defined."}, {"member": "Cd", "note": "In LAK it has a moment. In r²SCAN, TASK and LAK its carriers are neither clearly free nor clearly bound. In r²SCAN, TASK and LAK a band edge isn't well defined."}, {"member": "In", "r²SCAN": -1.0, "TASK": -1.0, "LAK": -1.0}, {"member": "Sn", "HSE06": 0.0, "r²SCAN": 0.0, "TASK": 0.0, "LAK": 0.0}, {"member": "Sb", "HSE06": 1.0, "r²SCAN": 1.0, "TASK": 1.0, "LAK": 1.0}, {"member": "Tl", "note": "In LAK it mixes so much with the band that its mass is rough.", "r²SCAN": -1.0, "TASK": -1.0, "LAK": -1.0}, {"member": "Pb", "HSE06": 0.0, "r²SCAN": 0.0, "TASK": 0.0, "LAK": 0.0}, {"member": "Bi", "note": "In TASK and LAK it mixes so much with the band that its mass is rough.", "HSE06": 1.0, "r²SCAN": 1.0, "TASK": 1.0, "LAK": 1.0}], "agreement": {"margin": 0.15, "all methods": {"on_each_member's_sign": {"agree": 11, "disagree": 0, "too_close_to_tell": 5}, "on_each_pair's_order": {"agree": 91, "disagree": 0, "too_close_to_tell": 29}}, "r²SCAN against LAK": {"on_each_member's_sign": {"agree": 11, "disagree": 0, "too_close_to_tell": 5}, "on_each_pair's_order": {"agree": 91, "disagree": 0, "too_close_to_tell": 29}, "mean_difference": 0.0, "mean_absolute_difference_as_percent_of_the_mean_size": 0.0, "mean_absolute_difference_in_changes_between_members_as_percent_of_their_mean_size": 0.0}, "TASK against LAK": {"on_each_member's_sign": {"agree": 11, "disagree": 0, "too_close_to_tell": 5}, "on_each_pair's_order": {"agree": 91, "disagree": 0, "too_close_to_tell": 29}, "mean_difference": 0.0, "mean_absolute_difference_as_percent_of_the_mean_size": 0.0, "mean_absolute_difference_in_changes_between_members_as_percent_of_their_mean_size": 0.0}, "HSE06 against LAK": {"on_each_member's_sign": {"agree": 3, "disagree": 0, "too_close_to_tell": 2}, "on_each_pair's_order": {"agree": 6, "disagree": 0, "too_close_to_tell": 4}, "mean_difference": 0.0, "mean_absolute_difference_as_percent_of_the_mean_size": 0.0, "mean_absolute_difference_in_changes_between_members_as_percent_of_their_mean_size": 0.0}}}, {"quantity": "the gap between the cell's own filled and empty bands, at the undoped lattice, in eV", "methods_and_checks": ["Plane-wave PAW calculations in VASP 6.6.1 (our patched build) of ordered supercells with the undoped lattice, on r²SCAN's structures (with rVV10 in a layered host), with no spin–orbit coupling. Our own script unfolds their bands onto the host's. It's over the k-points that were run, and counts the dopant's own bands. It's negative where they overlap, and isn't given where the carriers are clearly free or a band is partly filled."], "members": [{"member": "Be", "note": "In LAK it mixes so much with the band that its mass is rough."}, {"member": "C", "note": "In r²SCAN, TASK and LAK other states lie between the host's edges, so the cell's own gap is narrower.", "r²SCAN": 0.619, "TASK": 0.909, "LAK": 0.947}, {"member": "O", "note": "It lowers its site's symmetry to the point group 3m. Another site or form lies close, and the other methods might prefer it. In r²SCAN, TASK and LAK other states lie between the host's edges, so the cell's own gap is narrower.", "r²SCAN": 0.36, "TASK": 0.495, "LAK": 0.477}, {"member": "Mg", "note": "In LAK it has a moment. In r²SCAN, TASK and LAK its carriers are neither clearly free nor clearly bound. In r²SCAN, TASK and LAK a band edge isn't well defined."}, {"member": "S", "note": "Another site or form lies close, and the other methods might prefer it. In HSE06, r²SCAN, TASK and LAK its carriers are neither clearly free nor clearly bound. In HSE06, r²SCAN, TASK and LAK a band edge isn't well defined.", "HSE06": 0.173, "r²SCAN": 0.038, "TASK": 0.076, "LAK": 0.082}, {"member": "V", "note": "In r²SCAN, TASK and LAK it has a moment."}, {"member": "Mn", "note": "In r²SCAN, TASK and LAK it has a moment. In r²SCAN and TASK its carriers are neither clearly free nor clearly bound. In r²SCAN, TASK and LAK a band edge isn't well defined.", "r²SCAN": -0.397, "LAK": -0.353}, {"member": "Se", "note": "In HSE06, r²SCAN, TASK and LAK its carriers are neither clearly free nor clearly bound. In HSE06, r²SCAN, TASK and LAK a band edge isn't well defined.", "HSE06": 0.177, "r²SCAN": 0.033, "TASK": 0.106, "LAK": 0.089}, {"member": "Cd", "note": "In LAK it has a moment. In r²SCAN, TASK and LAK its carriers are neither clearly free nor clearly bound. In r²SCAN, TASK and LAK a band edge isn't well defined."}, {"member": "Sn", "HSE06": 1.074, "r²SCAN": 0.756, "TASK": 1.086, "LAK": 1.089}, {"member": "Tl", "note": "In LAK it mixes so much with the band that its mass is rough."}, {"member": "Pb", "HSE06": 1.053, "r²SCAN": 0.739, "TASK": 1.065, "LAK": 1.064}, {"member": "Bi", "note": "In TASK and LAK it mixes so much with the band that its mass is rough."}], "agreement": {"margin": 0.01, "all methods": {"on_each_member's_sign": {"agree": 7, "disagree": 0}, "on_each_pair's_order": {"agree": 20, "disagree": 0, "too_close_to_tell": 1}}, "LAK against r²SCAN": {"on_each_member's_sign": {"agree": 7, "disagree": 0}, "on_each_pair's_order": {"agree": 20, "disagree": 0, "too_close_to_tell": 1}, "mean_difference": 0.178, "mean_absolute_difference_as_percent_of_the_mean_size": 42.4, "mean_absolute_difference_in_changes_between_members_as_percent_of_their_mean_size": 31.3}, "TASK against r²SCAN": {"on_each_member's_sign": {"agree": 6, "disagree": 0}, "on_each_pair's_order": {"agree": 14, "disagree": 0, "too_close_to_tell": 1}, "mean_difference": 0.199, "mean_absolute_difference_as_percent_of_the_mean_size": 46.8, "mean_absolute_difference_in_changes_between_members_as_percent_of_their_mean_size": 39.7}, "HSE06 against r²SCAN": {"on_each_member's_sign": {"agree": 4, "disagree": 0}, "on_each_pair's_order": {"agree": 5, "disagree": 0, "too_close_to_tell": 1}, "mean_difference": 0.228, "mean_absolute_difference_as_percent_of_the_mean_size": 58.2, "mean_absolute_difference_in_changes_between_members_as_percent_of_their_mean_size": 25.1}}}, {"quantity": "the change in the gap between the host's band edges, at the undoped lattice, in eV", "methods_and_checks": ["Plane-wave PAW calculations in VASP 6.6.1 (our patched build) of ordered supercells with the undoped lattice, on r²SCAN's structures (with rVV10 in a layered host), with no spin–orbit coupling. Our own script unfolds their bands onto the host's. None of these functionals has the carriers' dynamical screening, which narrows a real doped crystal's gap, and only the hybrid has part of their exchange. The gap's narrowing by carriers missed our check: for Si in β-Ga₂O₃ and Zn in GaAs, HSE06 gave only about 12% of that inferred from measurements, and the meta-GGAs about 5%. For 11 isovalent dopants in tetrahedral hosts and In₂O₃, HSE06's change of gap, with the lattice free, always had the measured sign, and a median error of 0.02 eV, or 18% (15 to 34% in the meta-GGAs). It missed our check on the differences between one host's dopants. The array's shape matters. For 147 dopants in two shapes of cell, scaled to one concentration, r²SCAN's change of gap differed by a median of 0.012 eV (28% of it), and for one in ten by over 0.04 eV, or more than its own size. The edges are the host's own, at Γ and at 0.83 of the way from Γ to X, and each is the mean of any states that the dopant splits, at one k-point of the cell. Its own states, a split-off one or another valley may lie further into the gap."], "members": [{"member": "Be", "note": "In LAK it mixes so much with the band that its mass is rough.", "r²SCAN": -0.067, "TASK": -0.076, "LAK": -0.08}, {"member": "B", "r²SCAN": -0.01, "TASK": -0.014, "LAK": -0.011}, {"member": "C", "note": "In r²SCAN, TASK and LAK other states lie between the host's edges, so the cell's own gap is narrower.", "r²SCAN": -0.004, "TASK": -0.009, "LAK": -0.006}, {"member": "N", "r²SCAN": 0.052, "TASK": 0.041, "LAK": 0.044}, {"member": "O", "note": "It lowers its site's symmetry to the point group 3m. Another site or form lies close, and the other methods might prefer it. In r²SCAN, TASK and LAK other states lie between the host's edges, so the cell's own gap is narrower.", "r²SCAN": 0.111, "TASK": 0.107, "LAK": 0.096}, {"member": "Mg", "note": "In LAK it has a moment. In r²SCAN, TASK and LAK its carriers are neither clearly free nor clearly bound. In r²SCAN, TASK and LAK a band edge isn't well defined."}, {"member": "Al", "r²SCAN": -0.035, "TASK": -0.036, "LAK": -0.041}, {"member": "P", "HSE06": -0.019, "r²SCAN": -0.012, "TASK": -0.022, "LAK": -0.014}, {"member": "S", "note": "Another site or form lies close, and the other methods might prefer it. In HSE06, r²SCAN, TASK and LAK its carriers are neither clearly free nor clearly bound. In HSE06, r²SCAN, TASK and LAK a band edge isn't well defined."}, {"member": "V", "note": "In r²SCAN, TASK and LAK it has a moment.", "r²SCAN": 0.053, "TASK": 0.04, "LAK": 0.035}, {"member": "Mn", "note": "In r²SCAN, TASK and LAK it has a moment. In r²SCAN and TASK its carriers are neither clearly free nor clearly bound. In r²SCAN, TASK and LAK a band edge isn't well defined."}, {"member": "Zn", "r²SCAN": -0.147, "TASK": -0.157, "LAK": -0.176}, {"member": "Ga", "r²SCAN": -0.041, "TASK": -0.044, "LAK": -0.05}, {"member": "Se", "note": "In HSE06, r²SCAN, TASK and LAK its carriers are neither clearly free nor clearly bound. In HSE06, r²SCAN, TASK and LAK a band edge isn't well defined."}, {"member": "Cd", "note": "In LAK it has a moment. In r²SCAN, TASK and LAK its carriers are neither clearly free nor clearly bound. In r²SCAN, TASK and LAK a band edge isn't well defined."}, {"member": "In", "r²SCAN": -0.085, "TASK": -0.092, "LAK": -0.106}, {"member": "Sn", "HSE06": -0.019, "r²SCAN": -0.017, "TASK": -0.019, "LAK": -0.022}, {"member": "Sb", "HSE06": -0.023, "r²SCAN": -0.011, "TASK": -0.021, "LAK": -0.013}, {"member": "Tl", "note": "In LAK it mixes so much with the band that its mass is rough.", "r²SCAN": -0.122, "TASK": -0.133, "LAK": -0.157}, {"member": "Pb", "HSE06": -0.039, "r²SCAN": -0.035, "TASK": -0.04, "LAK": -0.047}, {"member": "Bi", "note": "In TASK and LAK it mixes so much with the band that its mass is rough.", "HSE06": -0.04, "r²SCAN": -0.027, "TASK": -0.045, "LAK": -0.037}], "agreement": {"margin": 0.01, "all methods": {"on_each_member's_sign": {"agree": 14, "disagree": 0, "too_close_to_tell": 2}, "on_each_pair's_order": {"agree": 102, "disagree": 0, "too_close_to_tell": 18}}, "TASK against r²SCAN": {"on_each_member's_sign": {"agree": 14, "disagree": 0, "too_close_to_tell": 2}, "on_each_pair's_order": {"agree": 102, "disagree": 0, "too_close_to_tell": 18}, "mean_difference": -0.00769, "mean_absolute_difference_as_percent_of_the_mean_size": 14.8, "mean_absolute_difference_in_changes_between_members_as_percent_of_their_mean_size": 7.3}, "LAK against r²SCAN": {"on_each_member's_sign": {"agree": 14, "disagree": 0, "too_close_to_tell": 2}, "on_each_pair's_order": {"agree": 104, "disagree": 0, "too_close_to_tell": 16}, "mean_difference": -0.0117, "mean_absolute_difference_as_percent_of_the_mean_size": 22.7, "mean_absolute_difference_in_changes_between_members_as_percent_of_their_mean_size": 15.4}, "HSE06 against r²SCAN": {"on_each_member's_sign": {"agree": 5, "disagree": 0}, "on_each_pair's_order": {"agree": 5, "disagree": 0, "too_close_to_tell": 5}, "mean_difference": -0.0076, "mean_absolute_difference_as_percent_of_the_mean_size": 37.3, "mean_absolute_difference_in_changes_between_members_as_percent_of_their_mean_size": 47.6}}}, {"quantity": "the change in the gap once the lattice is free, in eV", "methods_and_checks": ["Plane-wave PAW calculations in VASP 6.6.1 (our patched build) of ordered supercells with the undoped lattice, on r²SCAN's structures (with rVV10 in a layered host), with no spin–orbit coupling. Our own script unfolds their bands onto the host's. None of these functionals has the carriers' dynamical screening, which narrows a real doped crystal's gap, and only the hybrid has part of their exchange. The gap's narrowing by carriers missed our check: for Si in β-Ga₂O₃ and Zn in GaAs, HSE06 gave only about 12% of that inferred from measurements, and the meta-GGAs about 5%. For 11 isovalent dopants in tetrahedral hosts and In₂O₃, HSE06's change of gap, with the lattice free, always had the measured sign, and a median error of 0.02 eV, or 18% (15 to 34% in the meta-GGAs). It missed our check on the differences between one host's dopants. The array's shape matters. For 147 dopants in two shapes of cell, scaled to one concentration, r²SCAN's change of gap differed by a median of 0.012 eV (28% of it), and for one in ten by over 0.04 eV, or more than its own size. The edges are the host's own, at Γ and at 0.83 of the way from Γ to X, and each is the mean of any states that the dopant splits, at one k-point of the cell. Its own states, a split-off one or another valley may lie further into the gap. To that is added the undoped host's change of gap, in r²SCAN, under the strain that would free the doped cell."], "members": [{"member": "Be", "note": "In LAK it mixes so much with the band that its mass is rough.", "r²SCAN": -0.072, "TASK": -0.081, "LAK": -0.084}, {"member": "B", "r²SCAN": -0.02, "TASK": -0.023, "LAK": -0.021}, {"member": "C", "note": "In r²SCAN, TASK and LAK other states lie between the host's edges, so the cell's own gap is narrower.", "r²SCAN": -0.016, "TASK": -0.021, "LAK": -0.018}, {"member": "N", "r²SCAN": 0.042, "TASK": 0.03, "LAK": 0.033}, {"member": "O", "note": "It lowers its site's symmetry to the point group 3m. Another site or form lies close, and the other methods might prefer it. In r²SCAN, TASK and LAK other states lie between the host's edges, so the cell's own gap is narrower.", "r²SCAN": 0.103, "TASK": 0.099, "LAK": 0.088}, {"member": "Mg", "note": "In LAK it has a moment. In r²SCAN, TASK and LAK its carriers are neither clearly free nor clearly bound. In r²SCAN, TASK and LAK a band edge isn't well defined."}, {"member": "Al", "r²SCAN": -0.032, "TASK": -0.034, "LAK": -0.039}, {"member": "P", "HSE06": -0.021, "r²SCAN": -0.014, "TASK": -0.024, "LAK": -0.015}, {"member": "S", "note": "Another site or form lies close, and the other methods might prefer it. In HSE06, r²SCAN, TASK and LAK its carriers are neither clearly free nor clearly bound. In HSE06, r²SCAN, TASK and LAK a band edge isn't well defined."}, {"member": "V", "note": "In r²SCAN, TASK and LAK it has a moment.", "r²SCAN": 0.057, "TASK": 0.044, "LAK": 0.039}, {"member": "Mn", "note": "In r²SCAN, TASK and LAK it has a moment. In r²SCAN and TASK its carriers are neither clearly free nor clearly bound. In r²SCAN, TASK and LAK a band edge isn't well defined."}, {"member": "Zn", "r²SCAN": -0.146, "TASK": -0.157, "LAK": -0.175}, {"member": "Ga", "r²SCAN": -0.039, "TASK": -0.042, "LAK": -0.048}, {"member": "Se", "note": "In HSE06, r²SCAN, TASK and LAK its carriers are neither clearly free nor clearly bound. In HSE06, r²SCAN, TASK and LAK a band edge isn't well defined."}, {"member": "Cd", "note": "In LAK it has a moment. In r²SCAN, TASK and LAK its carriers are neither clearly free nor clearly bound. In r²SCAN, TASK and LAK a band edge isn't well defined."}, {"member": "In", "r²SCAN": -0.079, "TASK": -0.085, "LAK": -0.099}, {"member": "Sn", "HSE06": -0.012, "r²SCAN": -0.01, "TASK": -0.012, "LAK": -0.015}, {"member": "Sb", "HSE06": -0.016, "r²SCAN": -0.005, "TASK": -0.014, "LAK": -0.007}, {"member": "Tl", "note": "In LAK it mixes so much with the band that its mass is rough.", "r²SCAN": -0.114, "TASK": -0.125, "LAK": -0.149}, {"member": "Pb", "HSE06": -0.03, "r²SCAN": -0.026, "TASK": -0.031, "LAK": -0.038}, {"member": "Bi", "note": "In TASK and LAK it mixes so much with the band that its mass is rough.", "HSE06": -0.031, "r²SCAN": -0.018, "TASK": -0.036, "LAK": -0.028}], "agreement": {"margin": 0.01, "all methods": {"on_each_member's_sign": {"agree": 14, "disagree": 0, "too_close_to_tell": 2}, "on_each_pair's_order": {"agree": 94, "disagree": 0, "too_close_to_tell": 26}}, "TASK against r²SCAN": {"on_each_member's_sign": {"agree": 14, "disagree": 0, "too_close_to_tell": 2}, "on_each_pair's_order": {"agree": 96, "disagree": 0, "too_close_to_tell": 24}, "mean_difference": -0.00769, "mean_absolute_difference_as_percent_of_the_mean_size": 15.5, "mean_absolute_difference_in_changes_between_members_as_percent_of_their_mean_size": 7.8}, "LAK against r²SCAN": {"on_each_member's_sign": {"agree": 14, "disagree": 0, "too_close_to_tell": 2}, "on_each_pair's_order": {"agree": 100, "disagree": 0, "too_close_to_tell": 20}, "mean_difference": -0.0117, "mean_absolute_difference_as_percent_of_the_mean_size": 23.6, "mean_absolute_difference_in_changes_between_members_as_percent_of_their_mean_size": 16.1}, "HSE06 against r²SCAN": {"on_each_member's_sign": {"agree": 3, "disagree": 0, "too_close_to_tell": 2}, "on_each_pair's_order": {"agree": 3, "disagree": 0, "too_close_to_tell": 7}, "mean_difference": -0.0074, "mean_absolute_difference_as_percent_of_the_mean_size": 50.7, "mean_absolute_difference_in_changes_between_members_as_percent_of_their_mean_size": null}}}, {"quantity": "the Fermi level's depth into the valence band, in eV", "methods_and_checks": ["Plane-wave PAW calculations in VASP 6.6.1 (our patched build) of ordered supercells with the undoped lattice, on r²SCAN's structures (with rVV10 in a layered host), with no spin–orbit coupling. Our own script unfolds their bands onto the host's. The rise of the absorption edge, or of the Fermi level over the valence edge, missed our check: for 10 donors in oxides and GaN, HSE06's was always above the measured one, by a median of 0.24 eV, or 82%, and the meta-GGAs' by 0.23 to 0.29 eV. It had the right order in 39 of the 41 pairs of one lab's samples that differ by over 0.05 eV. Between two shapes of cell, for 120 donors and acceptors in r²SCAN, the dopant's effect on the Fermi level differed by a median of 0.006 eV (2% of its depth), and for one in ten by over 0.04 eV (9%). Its effect on the mass differed by under 4% of the mass for nine in ten."], "members": [{"member": "Be", "note": "In LAK it mixes so much with the band that its mass is rough.", "r²SCAN": 0.27, "TASK": 0.298, "LAK": 0.256}, {"member": "B", "r²SCAN": 0.19, "TASK": 0.213, "LAK": 0.186}, {"member": "Al", "r²SCAN": 0.185, "TASK": 0.207, "LAK": 0.18}, {"member": "V", "note": "In r²SCAN, TASK and LAK it has a moment.", "r²SCAN": 0.146, "TASK": 0.158, "LAK": 0.137}, {"member": "Ga", "r²SCAN": 0.187, "TASK": 0.209, "LAK": 0.182}, {"member": "In", "r²SCAN": 0.181, "TASK": 0.201, "LAK": 0.172}, {"member": "Tl", "note": "In LAK it mixes so much with the band that its mass is rough.", "r²SCAN": 0.178, "TASK": 0.195, "LAK": 0.167}], "agreement": {"margin": 0.03, "all methods": {"on_each_member's_sign": {"agree": 7, "disagree": 0}, "on_each_pair's_order": {"agree": 10, "disagree": 0, "too_close_to_tell": 11}}, "TASK against r²SCAN": {"on_each_member's_sign": {"agree": 7, "disagree": 0}, "on_each_pair's_order": {"agree": 11, "disagree": 0, "too_close_to_tell": 10}, "mean_difference": 0.0206, "mean_absolute_difference_as_percent_of_the_mean_size": 10.8, "mean_absolute_difference_in_changes_between_members_as_percent_of_their_mean_size": 15.4}, "LAK against r²SCAN": {"on_each_member's_sign": {"agree": 7, "disagree": 0}, "on_each_pair's_order": {"agree": 10, "disagree": 0, "too_close_to_tell": 11}, "mean_difference": -0.00814, "mean_absolute_difference_as_percent_of_the_mean_size": 4.3, "mean_absolute_difference_in_changes_between_members_as_percent_of_their_mean_size": 11.4}}}, {"quantity": "the holes' optical mass, in free electron masses", "methods_and_checks": ["Plane-wave PAW calculations in VASP 6.6.1 (our patched build) of ordered supercells with the undoped lattice, on r²SCAN's structures (with rVV10 in a layered host), with no spin–orbit coupling. Our own script unfolds their bands onto the host's. The masses missed our check against measured plasma energies: for 10 pairs of host and dopant, HSE06's median error was 32%, and the meta-GGAs' 19 to 34%. In HSE06, Mo in In₂O₃ got no mass, and counts as a miss. P in Ge was within 1%, Sn in In₂O₃ about 10% too light, C in GaAs 45% too heavy, and Nb in SrTiO₃ 65% too light. Two labs' masses for Al in ZnO themselves differ by a factor of 1.8. Between two shapes of cell, for 120 donors and acceptors in r²SCAN, the dopant's effect on the Fermi level differed by a median of 0.006 eV (2% of its depth), and for one in ten by over 0.04 eV (9%). Its effect on the mass differed by under 4% of the mass for nine in ten."], "members": [{"member": "Be", "note": "In LAK it mixes so much with the band that its mass is rough.", "r²SCAN": 0.323, "TASK": 0.301, "LAK": 0.347}, {"member": "B", "r²SCAN": 0.292, "TASK": 0.267, "LAK": 0.308}, {"member": "Al", "r²SCAN": 0.299, "TASK": 0.273, "LAK": 0.317}, {"member": "V", "note": "In r²SCAN, TASK and LAK it has a moment.", "r²SCAN": 0.368, "TASK": 0.351, "LAK": 0.403}, {"member": "Ga", "r²SCAN": 0.296, "TASK": 0.272, "LAK": 0.315}, {"member": "In", "r²SCAN": 0.312, "TASK": 0.287, "LAK": 0.34}, {"member": "Tl", "note": "In LAK it mixes so much with the band that its mass is rough.", "r²SCAN": 0.322, "TASK": 0.298, "LAK": 0.358}], "agreement": {"margin": 0.03, "all methods": {"on_each_member's_sign": {"agree": 7, "disagree": 0}, "on_each_pair's_order": {"agree": 7, "disagree": 0, "too_close_to_tell": 14}}, "TASK against r²SCAN": {"on_each_member's_sign": {"agree": 7, "disagree": 0}, "on_each_pair's_order": {"agree": 7, "disagree": 0, "too_close_to_tell": 14}, "mean_difference": -0.0233, "mean_absolute_difference_as_percent_of_the_mean_size": 7.4, "mean_absolute_difference_in_changes_between_members_as_percent_of_their_mean_size": null}, "LAK against r²SCAN": {"on_each_member's_sign": {"agree": 7, "disagree": 0}, "on_each_pair's_order": {"agree": 7, "disagree": 0, "too_close_to_tell": 14}, "mean_difference": 0.0251, "mean_absolute_difference_as_percent_of_the_mean_size": 8.0, "mean_absolute_difference_in_changes_between_members_as_percent_of_their_mean_size": null}}}, {"quantity": "the holes' optical mass over that of the undoped host's rigid bands with as many, less one, in %", "methods_and_checks": ["Plane-wave PAW calculations in VASP 6.6.1 (our patched build) of ordered supercells with the undoped lattice, on r²SCAN's structures (with rVV10 in a layered host), with no spin–orbit coupling. Our own script unfolds their bands onto the host's. Between two shapes of cell, for 120 donors and acceptors in r²SCAN, the dopant's effect on the Fermi level differed by a median of 0.006 eV (2% of its depth), and for one in ten by over 0.04 eV (9%). Its effect on the mass differed by under 4% of the mass for nine in ten."], "members": [{"member": "Be", "note": "In LAK it mixes so much with the band that its mass is rough.", "r²SCAN": 3.0, "TASK": 4.0, "LAK": 6.0}, {"member": "B", "r²SCAN": 0.0, "TASK": 0.0, "LAK": 0.0}, {"member": "Al", "r²SCAN": 2.0, "TASK": 2.0, "LAK": 3.0}, {"member": "V", "note": "In r²SCAN, TASK and LAK it has a moment.", "r²SCAN": 26.0, "TASK": 31.0, "LAK": 31.0}, {"member": "Ga", "r²SCAN": 2.0, "TASK": 2.0, "LAK": 3.0}, {"member": "In", "r²SCAN": 7.0, "TASK": 7.0, "LAK": 11.0}, {"member": "Tl", "note": "In LAK it mixes so much with the band that its mass is rough.", "r²SCAN": 11.0, "TASK": 12.0, "LAK": 17.0}], "agreement": {"margin": 8.0, "all methods": {"on_each_member's_sign": {"agree": 2, "disagree": 0, "too_close_to_tell": 5}, "on_each_pair's_order": {"agree": 9, "disagree": 0, "too_close_to_tell": 12}}, "TASK against r²SCAN": {"on_each_member's_sign": {"agree": 2, "disagree": 0, "too_close_to_tell": 5}, "on_each_pair's_order": {"agree": 9, "disagree": 0, "too_close_to_tell": 12}, "mean_difference": 1.0, "mean_absolute_difference_as_percent_of_the_mean_size": null, "mean_absolute_difference_in_changes_between_members_as_percent_of_their_mean_size": 17.8}, "LAK against r²SCAN": {"on_each_member's_sign": {"agree": 2, "disagree": 0, "too_close_to_tell": 5}, "on_each_pair's_order": {"agree": 9, "disagree": 0, "too_close_to_tell": 12}, "mean_difference": 2.86, "mean_absolute_difference_as_percent_of_the_mean_size": null, "mean_absolute_difference_in_changes_between_members_as_percent_of_their_mean_size": 28.7}}}, {"quantity": "the lattice's mean linear strain over the dopants' density, in Å³", "methods_and_checks": ["r²SCAN in VASP 6.6.1 (our patched build): the stress of an ordered supercell, relaxed at the undoped lattice, over the host's stiffness. Against measured lattices, for 17 dopants in Si, Ge, diamond, GaAs, GaSb and two oxides, the median error in the strain over the dopants' density was 0.25 Å³, or 9%, with every sign right, which passed our check. In those oxides, Nb's in SrTiO₃ was 1% too large, and Sn's in In₂O₃ 37% too small. It has no layered host."], "members": [{"member": "Be", "note": "In LAK it mixes so much with the band that its mass is rough.", "r²SCAN": -2.58}, {"member": "B", "r²SCAN": -5.64}, {"member": "C", "note": "In r²SCAN, TASK and LAK other states lie between the host's edges, so the cell's own gap is narrower.", "r²SCAN": -6.99}, {"member": "N", "r²SCAN": -6.35}, {"member": "O", "note": "It lowers its site's symmetry to the point group 3m. Another site or form lies close, and the other methods might prefer it. In r²SCAN, TASK and LAK other states lie between the host's edges, so the cell's own gap is narrower.", "r²SCAN": -4.46}, {"member": "Mg", "note": "In LAK it has a moment. In r²SCAN, TASK and LAK its carriers are neither clearly free nor clearly bound. In r²SCAN, TASK and LAK a band edge isn't well defined.", "r²SCAN": 3.4}, {"member": "Al", "r²SCAN": 1.49}, {"member": "P", "r²SCAN": -0.94}, {"member": "S", "note": "Another site or form lies close, and the other methods might prefer it. In HSE06, r²SCAN, TASK and LAK its carriers are neither clearly free nor clearly bound. In HSE06, r²SCAN, TASK and LAK a band edge isn't well defined.", "r²SCAN": 1.11}, {"member": "V", "note": "In r²SCAN, TASK and LAK it has a moment.", "r²SCAN": 2.07}, {"member": "Mn", "note": "In r²SCAN, TASK and LAK it has a moment. In r²SCAN and TASK its carriers are neither clearly free nor clearly bound. In r²SCAN, TASK and LAK a band edge isn't well defined.", "r²SCAN": 1.37}, {"member": "Zn", "r²SCAN": 0.55}, {"member": "Ga", "r²SCAN": 0.89}, {"member": "Se", "note": "In HSE06, r²SCAN, TASK and LAK its carriers are neither clearly free nor clearly bound. In HSE06, r²SCAN, TASK and LAK a band edge isn't well defined.", "r²SCAN": 2.69}, {"member": "Cd", "note": "In LAK it has a moment. In r²SCAN, TASK and LAK its carriers are neither clearly free nor clearly bound. In r²SCAN, TASK and LAK a band edge isn't well defined.", "r²SCAN": 3.49}, {"member": "In", "r²SCAN": 4.04}, {"member": "Sn", "r²SCAN": 4.15}, {"member": "Sb", "r²SCAN": 3.65}, {"member": "Tl", "note": "In LAK it mixes so much with the band that its mass is rough.", "r²SCAN": 4.57}, {"member": "Pb", "r²SCAN": 5.28}, {"member": "Bi", "note": "In TASK and LAK it mixes so much with the band that its mass is rough.", "r²SCAN": 5.24}]}, {"quantity": "the scattering potential for holes, in eV Å³", "methods_and_checks": ["Plane-wave PAW calculations in VASP 6.6.1 (our patched build) of ordered supercells with the undoped lattice, on r²SCAN's structures (with rVV10 in a layered host), with no spin–orbit coupling. Our own script unfolds their bands onto the host's. The array folds host states near the valence edge onto each other, and the dopant's self-consistent potential mixes them. The scattering potential is the root-mean-square matrix element between those that first become nearly level, about 0.26 eV from the edge and 0.49 Å⁻¹ apart, times the cell's volume. Where a second band is nearly level at the same wavevector, the mean includes the element with it too, which may be zero by symmetry. In the Born approximation the rate of scattering between them goes as its square. It isn't a mobility, and says nothing of scattering between other states. It's left out where the dopant mixes them strongly with further levels. It hasn't been checked against measurements."], "members": [{"member": "Be", "note": "In LAK it mixes so much with the band that its mass is rough.", "r²SCAN": 72.0, "TASK": 72.0, "LAK": 73.0}, {"member": "B", "r²SCAN": 22.0, "TASK": 23.0, "LAK": 22.0}, {"member": "Al", "r²SCAN": 49.0, "TASK": 47.0, "LAK": 51.0}, {"member": "V", "note": "In r²SCAN, TASK and LAK it has a moment.", "r²SCAN": 45.0}, {"member": "Ga", "r²SCAN": 54.0, "TASK": 53.0, "LAK": 57.0}], "agreement": {"margin": 10.0, "all methods": {"on_each_member's_sign": {"agree": 4, "disagree": 0}, "on_each_pair's_order": {"agree": 5, "disagree": 0, "too_close_to_tell": 1}}, "TASK against r²SCAN": {"on_each_member's_sign": {"agree": 4, "disagree": 0}, "on_each_pair's_order": {"agree": 5, "disagree": 0, "too_close_to_tell": 1}, "mean_difference": -0.5, "mean_absolute_difference_as_percent_of_the_mean_size": 2.0, "mean_absolute_difference_in_changes_between_members_as_percent_of_their_mean_size": 6.5}, "LAK against r²SCAN": {"on_each_member's_sign": {"agree": 4, "disagree": 0}, "on_each_pair's_order": {"agree": 5, "disagree": 0, "too_close_to_tell": 1}, "mean_difference": 1.5, "mean_absolute_difference_as_percent_of_the_mean_size": 3.0, "mean_absolute_difference_in_changes_between_members_as_percent_of_their_mean_size": 6.5}}}, {"quantity": "the scattering potential for electrons, in eV Å³", "methods_and_checks": ["Plane-wave PAW calculations in VASP 6.6.1 (our patched build) of ordered supercells with the undoped lattice, on r²SCAN's structures (with rVV10 in a layered host), with no spin–orbit coupling. Our own script unfolds their bands onto the host's. The array folds host states near the conduction edge onto each other, and the dopant's self-consistent potential mixes them. The scattering potential is the root-mean-square matrix element between those that first become nearly level, about 0.04 eV from the edge and 0.57 Å⁻¹ apart, times the cell's volume. Where a second band is nearly level at the same wavevector, the mean includes the element with it too, which may be zero by symmetry. In the Born approximation the rate of scattering between them goes as its square. It isn't a mobility, and says nothing of scattering between other states. It's left out where the dopant mixes them strongly with further levels. It hasn't been checked against measurements."], "members": [{"member": "C", "note": "In r²SCAN, TASK and LAK other states lie between the host's edges, so the cell's own gap is narrower.", "r²SCAN": 8.0, "TASK": 8.0, "LAK": 10.0}, {"member": "N", "r²SCAN": 160.0, "TASK": 160.0, "LAK": 140.0}, {"member": "O", "note": "It lowers its site's symmetry to the point group 3m. Another site or form lies close, and the other methods might prefer it. In r²SCAN, TASK and LAK other states lie between the host's edges, so the cell's own gap is narrower.", "r²SCAN": 55.0, "TASK": 55.0, "LAK": 46.0}, {"member": "P", "HSE06": 4.0, "r²SCAN": 9.0, "TASK": 20.0, "LAK": 11.0}, {"member": "Mn", "note": "In r²SCAN, TASK and LAK it has a moment. In r²SCAN and TASK its carriers are neither clearly free nor clearly bound. In r²SCAN, TASK and LAK a band edge isn't well defined.", "LAK": 32.0}, {"member": "Sn", "HSE06": 18.0, "r²SCAN": 22.0, "TASK": 32.0, "LAK": 21.0}, {"member": "Sb", "HSE06": 3.0, "r²SCAN": 4.0, "TASK": 12.0, "LAK": 3.0}, {"member": "Pb", "HSE06": 39.0, "r²SCAN": 42.0, "TASK": 57.0, "LAK": 44.0}, {"member": "Bi", "note": "In TASK and LAK it mixes so much with the band that its mass is rough.", "HSE06": 57.0, "r²SCAN": 54.0, "TASK": 80.0, "LAK": 62.0}], "agreement": {"margin": 10.0, "all methods": {"on_each_member's_sign": {"agree": 5, "disagree": 0, "too_close_to_tell": 3}, "on_each_pair's_order": {"agree": 22, "disagree": 0, "too_close_to_tell": 6}}, "r²SCAN against LAK": {"on_each_member's_sign": {"agree": 5, "disagree": 0, "too_close_to_tell": 3}, "on_each_pair's_order": {"agree": 22, "disagree": 0, "too_close_to_tell": 6}, "mean_difference": 2.12, "mean_absolute_difference_as_percent_of_the_mean_size": 13.4, "mean_absolute_difference_in_changes_between_members_as_percent_of_their_mean_size": 19.5}, "TASK against LAK": {"on_each_member's_sign": {"agree": 6, "disagree": 0, "too_close_to_tell": 2}, "on_each_pair's_order": {"agree": 23, "disagree": 0, "too_close_to_tell": 5}, "mean_difference": 10.9, "mean_absolute_difference_as_percent_of_the_mean_size": 27.0, "mean_absolute_difference_in_changes_between_members_as_percent_of_their_mean_size": 15.8}, "HSE06 against LAK": {"on_each_member's_sign": {"agree": 3, "disagree": 0, "too_close_to_tell": 2}, "on_each_pair's_order": {"agree": 8, "disagree": 0, "too_close_to_tell": 2}, "mean_difference": -4.0, "mean_absolute_difference_as_percent_of_the_mean_size": 14.2, "mean_absolute_difference_in_changes_between_members_as_percent_of_their_mean_size": 10.6}}}, {"quantity": "the Fermi level's depth into the conduction band, in eV", "methods_and_checks": ["Plane-wave PAW calculations in VASP 6.6.1 (our patched build) of ordered supercells with the undoped lattice, on r²SCAN's structures (with rVV10 in a layered host), with no spin–orbit coupling. Our own script unfolds their bands onto the host's. The rise of the absorption edge, or of the Fermi level over the valence edge, missed our check: for 10 donors in oxides and GaN, HSE06's was always above the measured one, by a median of 0.24 eV, or 82%, and the meta-GGAs' by 0.23 to 0.29 eV. It had the right order in 39 of the 41 pairs of one lab's samples that differ by over 0.05 eV. Between two shapes of cell, for 120 donors and acceptors in r²SCAN, the dopant's effect on the Fermi level differed by a median of 0.006 eV (2% of its depth), and for one in ten by over 0.04 eV (9%). Its effect on the mass differed by under 4% of the mass for nine in ten."], "members": [{"member": "P", "HSE06": 0.143, "r²SCAN": 0.136, "TASK": 0.134, "LAK": 0.13}, {"member": "Sb", "HSE06": 0.153, "r²SCAN": 0.147, "TASK": 0.145, "LAK": 0.142}, {"member": "Bi", "note": "In TASK and LAK it mixes so much with the band that its mass is rough.", "HSE06": 0.137, "r²SCAN": 0.133, "TASK": 0.117, "LAK": 0.118}], "agreement": {"margin": 0.03, "all methods": {"on_each_member's_sign": {"agree": 3, "disagree": 0}, "on_each_pair's_order": {"agree": 0, "disagree": 0, "too_close_to_tell": 3}}, "r²SCAN against HSE06": {"on_each_member's_sign": {"agree": 3, "disagree": 0}, "on_each_pair's_order": {"agree": 0, "disagree": 0, "too_close_to_tell": 3}, "mean_difference": -0.00567, "mean_absolute_difference_as_percent_of_the_mean_size": 3.9, "mean_absolute_difference_in_changes_between_members_as_percent_of_their_mean_size": null}, "TASK against HSE06": {"on_each_member's_sign": {"agree": 3, "disagree": 0}, "on_each_pair's_order": {"agree": 0, "disagree": 0, "too_close_to_tell": 3}, "mean_difference": -0.0123, "mean_absolute_difference_as_percent_of_the_mean_size": 8.5, "mean_absolute_difference_in_changes_between_members_as_percent_of_their_mean_size": null}, "LAK against HSE06": {"on_each_member's_sign": {"agree": 3, "disagree": 0}, "on_each_pair's_order": {"agree": 0, "disagree": 0, "too_close_to_tell": 3}, "mean_difference": -0.0143, "mean_absolute_difference_as_percent_of_the_mean_size": 9.9, "mean_absolute_difference_in_changes_between_members_as_percent_of_their_mean_size": null}}}, {"quantity": "the electrons' optical mass, in free electron masses", "methods_and_checks": ["Plane-wave PAW calculations in VASP 6.6.1 (our patched build) of ordered supercells with the undoped lattice, on r²SCAN's structures (with rVV10 in a layered host), with no spin–orbit coupling. Our own script unfolds their bands onto the host's. The masses missed our check against measured plasma energies: for 10 pairs of host and dopant, HSE06's median error was 32%, and the meta-GGAs' 19 to 34%. In HSE06, Mo in In₂O₃ got no mass, and counts as a miss. P in Ge was within 1%, Sn in In₂O₃ about 10% too light, C in GaAs 45% too heavy, and Nb in SrTiO₃ 65% too light. Two labs' masses for Al in ZnO themselves differ by a factor of 1.8. Between two shapes of cell, for 120 donors and acceptors in r²SCAN, the dopant's effect on the Fermi level differed by a median of 0.006 eV (2% of its depth), and for one in ten by over 0.04 eV (9%). Its effect on the mass differed by under 4% of the mass for nine in ten."], "members": [{"member": "P", "HSE06": 0.332, "r²SCAN": 0.343, "TASK": 0.334, "LAK": 0.351}, {"member": "Sb", "HSE06": 0.323, "r²SCAN": 0.333, "TASK": 0.323, "LAK": 0.339}, {"member": "Bi", "note": "In TASK and LAK it mixes so much with the band that its mass is rough.", "HSE06": 0.337, "r²SCAN": 0.346, "TASK": 0.346, "LAK": 0.36}], "agreement": {"margin": 0.03, "all methods": {"on_each_member's_sign": {"agree": 3, "disagree": 0}, "on_each_pair's_order": {"agree": 0, "disagree": 0, "too_close_to_tell": 3}}, "r²SCAN against HSE06": {"on_each_member's_sign": {"agree": 3, "disagree": 0}, "on_each_pair's_order": {"agree": 0, "disagree": 0, "too_close_to_tell": 3}, "mean_difference": 0.01, "mean_absolute_difference_as_percent_of_the_mean_size": 3.0, "mean_absolute_difference_in_changes_between_members_as_percent_of_their_mean_size": null}, "TASK against HSE06": {"on_each_member's_sign": {"agree": 3, "disagree": 0}, "on_each_pair's_order": {"agree": 0, "disagree": 0, "too_close_to_tell": 3}, "mean_difference": 0.00367, "mean_absolute_difference_as_percent_of_the_mean_size": 1.1, "mean_absolute_difference_in_changes_between_members_as_percent_of_their_mean_size": null}, "LAK against HSE06": {"on_each_member's_sign": {"agree": 3, "disagree": 0}, "on_each_pair's_order": {"agree": 0, "disagree": 0, "too_close_to_tell": 3}, "mean_difference": 0.0193, "mean_absolute_difference_as_percent_of_the_mean_size": 5.8, "mean_absolute_difference_in_changes_between_members_as_percent_of_their_mean_size": null}}}, {"quantity": "the electrons' optical mass over that of the undoped host's rigid bands with as many, less one, in %", "methods_and_checks": ["Plane-wave PAW calculations in VASP 6.6.1 (our patched build) of ordered supercells with the undoped lattice, on r²SCAN's structures (with rVV10 in a layered host), with no spin–orbit coupling. Our own script unfolds their bands onto the host's. Between two shapes of cell, for 120 donors and acceptors in r²SCAN, the dopant's effect on the Fermi level differed by a median of 0.006 eV (2% of its depth), and for one in ten by over 0.04 eV (9%). Its effect on the mass differed by under 4% of the mass for nine in ten."], "members": [{"member": "P", "HSE06": 3.0, "r²SCAN": 4.0, "TASK": 4.0, "LAK": 5.0}, {"member": "Sb", "HSE06": 0.0, "r²SCAN": 1.0, "TASK": 1.0, "LAK": 1.0}, {"member": "Bi", "note": "In TASK and LAK it mixes so much with the band that its mass is rough.", "HSE06": 4.0, "r²SCAN": 5.0, "TASK": 8.0, "LAK": 8.0}], "agreement": {"margin": 8.0, "all methods": {"on_each_member's_sign": {"agree": 0, "disagree": 0, "too_close_to_tell": 3}, "on_each_pair's_order": {"agree": 0, "disagree": 0, "too_close_to_tell": 3}}, "r²SCAN against HSE06": {"on_each_member's_sign": {"agree": 0, "disagree": 0, "too_close_to_tell": 3}, "on_each_pair's_order": {"agree": 0, "disagree": 0, "too_close_to_tell": 3}, "mean_difference": 1.0, "mean_absolute_difference_as_percent_of_the_mean_size": null, "mean_absolute_difference_in_changes_between_members_as_percent_of_their_mean_size": null}, "TASK against HSE06": {"on_each_member's_sign": {"agree": 0, "disagree": 0, "too_close_to_tell": 3}, "on_each_pair's_order": {"agree": 0, "disagree": 0, "too_close_to_tell": 3}, "mean_difference": 2.0, "mean_absolute_difference_as_percent_of_the_mean_size": null, "mean_absolute_difference_in_changes_between_members_as_percent_of_their_mean_size": null}, "LAK against HSE06": {"on_each_member's_sign": {"agree": 0, "disagree": 0, "too_close_to_tell": 3}, "on_each_pair's_order": {"agree": 0, "disagree": 0, "too_close_to_tell": 3}, "mean_difference": 2.33, "mean_absolute_difference_as_percent_of_the_mean_size": null, "mean_absolute_difference_in_changes_between_members_as_percent_of_their_mean_size": null}}}]}